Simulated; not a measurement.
{"formula": "Fr4Pd(PO4)2", "space_group": "P-1", "property": "electric field gradients and quadrupole couplings", "method": {"name": "r²SCAN", "program": "dft", "known_error": "In our tests on 74 crystals, 83 quadrupole couplings of various elements lay typically 10% from the measured ones, and within 25% four times in five, though small ones can be far off."}, "notes": ["The gradients are for atoms at rest. Vzz is the tensor's principal value of largest size. A coupling is the size of eQVzz/h, for the isotope's tabulated quadrupole moment Q (Stone, IAEA, INDC(NDS)-0833, 2021). A site's number counts its element's sites in the structure's order.", "We haven't compared a gradient at Fr1 and Fr2 with measurement, so the known error doesn't cover it.", "The values leave out spin–orbit coupling.", "The remaining notes are on the crystal's structure and ground state.", "Nearly all the compounds of Fr from which the hull is built are copies of like elements' compounds, so a missing competing phase is likelier than usual.", "In our tests on compounds of Rh, Ir, Pd, Pt or Au with oxygen or a halogen, the gap in r²SCAN was typically 30 to 50% narrower than HSE06's, which may itself be too wide."], "caution": "The crystal's structure or ground state is in some doubt; see the notes after the results.", "structure": {"cell": {"a": 6.466, "b": 7.363, "c": 7.834, "alpha": 81.34, "beta": 71.22, "gamma": 72.56}, "sites": [["Fr", "2i", 0.2932, 0.7733, 0.5094], ["Fr", "2i", 0.3247, 0.2991, 0.1107], ["Pd", "1a", 0, 0, 0], ["P", "2i", 0.1324, 0.2436, 0.724], ["O", "2i", 0.1157, 0.7674, 0.1579], ["O", "2i", 0.1736, 0.2145, 0.5271], ["O", "2i", 0.2767, 0.0614, 0.8136], ["O", "2i", 0.183, 0.4224, 0.7539]], "relaxed_in": "r²SCAN", "starting_structure": "a guess, made by putting other elements into another crystal's structure, with its cell estimated from like compounds, by learned potentials and a fit to DFT's volumes"}, "values": {"sites": {"Fr1": {"Vzz_1e21_V_per_m2": -21.8, "asymmetry": 0.42}, "Fr2": {"Vzz_1e21_V_per_m2": 31.0, "asymmetry": 0.24}, "Pd": {"Vzz_1e21_V_per_m2": null}, "P": {"Vzz_1e21_V_per_m2": 4.07, "asymmetry": 0.8}, "O1": {"Vzz_1e21_V_per_m2": -9.94, "asymmetry": 0.59, "Vzz_axis": "at 90° to its shortest bond (to P)", "isotope": "17O", "quadrupole_coupling_size_MHz": 6.15, "highest_NQR_line_MHz": 1.74}, "O2": {"Vzz_1e21_V_per_m2": 7.44, "asymmetry": 0.33, "Vzz_axis": "towards a neighbouring P", "isotope": "17O", "quadrupole_coupling_size_MHz": 4.61, "highest_NQR_line_MHz": 1.35}, "O3": {"Vzz_1e21_V_per_m2": -9.93, "asymmetry": 0.56, "Vzz_axis": "at 90° to its shortest bond (to P)", "isotope": "17O", "quadrupole_coupling_size_MHz": 6.15, "highest_NQR_line_MHz": 1.75}, "O4": {"Vzz_1e21_V_per_m2": 7.53, "asymmetry": 0.4, "Vzz_axis": "towards a neighbouring P", "isotope": "17O", "quadrupole_coupling_size_MHz": 4.66, "highest_NQR_line_MHz": 1.36}}}, "ground_state": {"method": "r²SCAN", "program": "dft", "energy_above_hull_meV_per_atom": 0, "magnetic_order": "none"}, "notes_on_the_results": {"notes": ["In 10²¹ V/m², Vzz comes out as −15.6 (asymmetry 0.53) at Pd. That isn't given as a value, since it's what is left of large parts that cancel, on which our codes have disagreed.", "By Löwdin's projections, O1's p orbital along the axis of Vzz holds 1.86 electrons, and the two across it 1.62 each on average; O3's p orbital along the axis of Vzz holds 1.86 electrons, and the two across it 1.62 each on average; O4's p orbital along the axis of Vzz holds 1.60 electrons, and the two across it 1.79 each on average. These counts move charge from anions to cations, so they compare only between sites with like neighbours, and to about 0.03 electron. In our tests such counts followed large changes of a gradient, but not always those of about 10%.", "The remaining notes are on the crystal's structure and ground state.", "The crystal's relaxation moved far from the starting structure."]}, "run_times": {"this_property": ["r²SCAN single point with electric field gradients (15 atoms, 120 k-points): 26 s on 16 vCPUs (Intel Xeon).", "r²SCAN single point (15 atoms, 120 k-points): 33 s on 16 vCPUs (Intel Xeon).", "Together these used 16 vCPU-minutes."]}}